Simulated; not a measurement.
{"formula": "C18H10F8", "space_group": "P-1", "property": "spin–orbit splittings at the band edges", "method": {"name": "r²SCAN with spin–orbit coupling", "program": "dft", "known_error": "In our tests on 11 semiconductors with no atom heavier than tellurium, r²SCAN's split-off energies were typically 5% under the measured ones (in Carrier and Wei, arXiv:cond-mat/0403409), while its gaps are usually too narrow, and its spin splittings have had only one test against measurement (Sakano et al., arXiv:1205.3005)."}, "notes": ["The bands, and so the gap, were made self-consistent with spin–orbit coupling, with no atom moved.", "The crystal has an inversion, which with time reversal keeps every level twofold, so no band's spins are split.", "Coordinates of k are in the reciprocal axes of the conventional cell.", "The remaining notes are on the crystal's structure and ground state.", "In a crystal of molecules, the gap in r²SCAN+rVV10 was typically 35 to 45% narrower than by G₀W₀ in our tests."], "structure": {"cell": {"a": 4.716, "b": 7.601, "c": 10.931, "alpha": 104.68, "beta": 96.3, "gamma": 103.74}, "sites": [["C", "2i", 0.0374, 0.4042, 0.3531], ["C", "2i", 0.0536, 0.2554, 0.4014], ["C", "2i", 0.1205, 0.0087, 0.0487], ["C", "2i", 0.1581, 0.9178, 0.6421], ["C", "2i", 0.2012, 0.6216, 0.7427], ["C", "2i", 0.2117, 0.4591, 0.7957], ["C", "2i", 0.3281, 0.1749, 0.1078], ["C", "2i", 0.3929, 0.9414, 0.7378], ["C", "2i", 0.4232, 0.7959, 0.7915], ["H", "2i", 0.1312, 0.8801, 0.073], ["H", "2i", 0.14, 0.0321, 0.6024], ["H", "2i", 0.2093, 0.5366, 0.3894], ["H", "2i", 0.305, 0.2961, 0.0767], ["H", "2i", 0.4419, 0.923, 0.2285], ["F", "2i", 0.0178, 0.695, 0.2621], ["F", "2i", 0.2029, 0.5019, 0.9227], ["F", "2i", 0.2847, 0.2808, 0.495], ["F", "2i", 0.4606, 0.4023, 0.7819]], "relaxed_in": "r²SCAN+rVV10", "starting_structure": "a measured one from the Crystallography Open Database"}, "values": {"r²SCAN_gap_without_the_coupling_eV": 2.14, "r²SCAN_gap_with_the_coupling_eV": 2.14, "valence_top_at": "zone-boundary point k = (0.5, 0, −0.5)", "conduction_bottom_at": "zone-boundary point k = (0, 0, 0.5)", "valence_spin_splitting_meV": 0, "valence_spin_splitting_coefficient_α_eV_Å": 0, "conduction_spin_splitting_meV": 0, "conduction_spin_splitting_coefficient_α_eV_Å": 0}, "ground_state": {"method": "r²SCAN+rVV10", "program": "dft", "energy_above_hull_meV_per_atom": 262, "magnetic_order": "none"}, "notes_on_the_results": {"notes": ["Without the coupling, neither edge is a threefold level that lies clear of the other bands, so no split-off energy is given.", "The remaining notes are on the crystal's structure and ground state.", "Its volume ends 5% smaller than in the measured structure from which it began. The calculation leaves out thermal and zero-point expansion."]}, "run_times": {"this_property": ["r²SCAN single point, 2 runs (36 atoms): 6 s (30 k-points) and 10 s (120 k-points) on 16 vCPUs (AMD EPYC).", "r²SCAN single point with band energies, 2 runs (36 atoms, 30 k-points): 8 s (bands at 29 k-points) and 14 s (bands at 115 k-points) on 16 vCPUs (AMD EPYC).", "r²SCAN+SOC single point with band energies (36 atoms, 30 k-points, with a search for the band edges over many further k-points): 22 s on 16 vCPUs (Intel Xeon).", "Together these used 16 vCPU-minutes."]}}